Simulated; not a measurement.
{"formula": "BiRhSe", "space_group": "P2_13", "property": "point defect", "of": {"defect": "Bi vacancy"}, "method": {"name": "HSE06 supercell at one k-point, with the atoms held where r²SCAN left them after a search in PBEsol, and corrected for its size", "program": "VASP 6.6.1, with our DFT code for the band gap and the permittivities, and pydefect 0.10.1 for the correction", "known_error": "This sort of defect wasn't checked systematically, but donors' levels deeper than 0.1 eV were 0.3 eV from measured ones on average, and anion vacancies' 0.5 eV."}, "notes": ["Charges from +3 to −1 were calculated, in a supercell of 48 atoms whose images lie 11.0 Å apart. There, at one k-point, VASP relaxed 15 defect structures with PBEsol, and then, with r²SCAN, the best at each charge that the defect held. A relaxation stops, often at its first step in the second functional, once it is predicted to gain under 4 meV more in the first or 8 meV in the second, and that gain is counted. One that runs out of steps may have up to 50 meV left. The size correction (after Kumagai and Oba) uses a static permittivity of 35.", "The remaining notes are on the crystal's structure and ground state.", "The ground state's two gaps alone don't show whether spin–orbit coupling has inverted the bands.", "Without spin–orbit coupling, the gap in r²SCAN of a compound of Pb, Bi or Po can be far wider than the real one, as it is in PbTe and Bi₂Te₃.", "With spin–orbit coupling a gap in r²SCAN is usually too narrow, unless the bands are inverted, so it needn't be nearer the real one than the gap without."], "structure": {"cell": {"a": 6.34}, "sites": [["Bi", "4a", 0.3709, 0.3709, 0.3709], ["Rh", "4a", 0.0127, 0.0127, 0.0127], ["Se", "4a", 0.6219, 0.6219, 0.6219]], "relaxed_in": "r²SCAN", "starting_structure": "a calculated one from the Materials Project"}, "values": {"host_band_gap_eV": 0.7}, "ground_state": {"method": "r²SCAN", "program": "our DFT code", "energy_above_hull_meV_per_atom": 0, "magnetic_order": "none"}, "notes_on_the_results": {"notes": ["VASP then ran HSE06 on four of the defect's structures and on the perfect cell, with the atoms held. Those are the states that were stable in r²SCAN or might become so, and the hybrid hasn't tested any other charge. The valence-band top is the perfect cell's highest level, moved by r²SCAN's step from its k-point to the true top, and the gap of 0.7 eV is HSE06's by our DFT code. These values leave out spin–orbit coupling, which narrows the ground state's gap by 0.11 eV.", "As the Fermi level rises through the gap, the defect's charge goes from +1 to 0. (+1/0) lies 0.33 eV above the valence-band top and 0.38 eV below the conduction-band bottom. No negative state was found to be stable in the gap.", "Counting from the valence-band top, the study from r²SCAN's energies, in the same gap, has (+2/+1) at 0.06 eV; (+1/0) at 0.46 eV.", "At a charge of +1, its 3 nearest Rh (at first 2.70 Å away) move about 0.15 Å outwards, and its nearest Se (at first 2.76 Å away) moves about 0.3 Å inwards. At a charge of 0, with one unpaired electron and 53% of the atoms' spin on one Rh, its 3 nearest Rh (at first 2.70 Å away) move about 0.1 Å outwards, and its nearest Se (at first 2.76 Å away) moves about 0.25 Å inwards."]}, "run_times": {"this_property": ["Our DFT code, HSE06 single point with band energies (12 atoms, 54 k-points, bands at 4 k-points): 3.2 min on 16 vCPUs (Intel Xeon).", "Our DFT code, HSE06 single point (12 atoms, 54 k-points): 29 s on 16 vCPUs (Intel Xeon).", "Our DFT code, r²SCAN single point with band energies (12 atoms, 5×5×5 k-mesh, bands at 4 k-points): 16 s on 4 vCPUs (Intel Xeon).", "Our DFT code, r²SCAN DFPT Γ-point phonons, permittivity and Born charges with their ground state (12 atoms, 250 k-points, 360-point k-mesh for the field's response in a reduced basis): 33 min on 16 vCPUs (Intel Xeon).", "pydefect, finite-size charge corrections, 19 runs: 2 to 5 s each on 4 vCPUs (AMD EPYC), summing to 52 s.", "Its runs, timed or not, include those on the perfect crystal, and the semilocal search for the defect's structures."]}}